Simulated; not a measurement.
{"material": "amorphous SiO₂/largely crystalline HfO₂ with an oxide layer of 75% Ag and 25% Mg", "family": "dipole layers between amorphous silica and largely crystalline hafnia", "design": {"dopant": "Mg", "codopant": "Ag", "share": 75}, "added_cations_1e14_per_cm2": {"Ag": 5.44, "Mg": 1.81}, "method": "Learned potentials made this structure. NEP89 quenched the two films, and PET-MAD relaxed them, and then, with every mass set to 25 u, melted the middle of the stack at 5000 K, held it at 3200 K for 4.5 ps, cooled it to 1400 K in 9 ps and then to 100 K, and relaxed it. r²SCAN at 500 eV (PAW, Γ point, dipole correction) then relaxed it for up to 12 steps, towards 0.12 eV/Å. Atoms tagged 0 stayed where the potentials put them, and those tagged 2 moved as one body. The undoped stacks' and crystalline oxides' values were calculated beforehand in the DFT code, with the same PAW files. A threshold shift is the vacuum step of a blank, which is the same stack with a layer of HfO₂, less this stack's.", "check_against_measurements": "This method missed its check: for six elements, differences between mean shifts were 0.32 V off, where 0.25 was allowed and predicting no change gives 0.44. That supports a large change's direction, and not its size. The other quantities are unchecked. No measured shift was compared for Ag.", "limits": "There is no silicon channel, gate metal or fixed charge, and the layer was put at the interface by hand. The potentials have no explicit long-range electrostatics. PET-MAD's energies favour large dipoles more than r²SCAN's do, so it probably exaggerates differences between layers. The slab's free faces can set its gap. The melt's height is fixed by an assumed volume for each oxide, which the added thickness mostly repeats.", "note": "This is one small glass. Its step scatters from glass to glass by 0.6 to 1.2 V, depending on the layer, so only the mean of many is a prediction. A state's shares are as the DFT code divides it among the atoms, and another division would give other shares.", "zero_of_the_shifts": "The blank only adds HfO₂ to HfO₂, which should shift nothing, yet its vacuum step lies 0.26 ± 0.05 V from that of the stack with no layer, for an unknown cause. So the zero of these shifts is unsure by about that much, and those from the blank were mostly more negative than the measured ones.", "threshold_shift_of_all_cells_V": {"mean": -0.831, "standard_error": 0.078, "cells": 123, "mean_from_the_stack_with_no_layer": -0.569}, "r2SCAN": {"vacuum_step_hafnia_less_silica_eV": -1.284, "slab_gap_eV": 1.318, "highest_filled_state_shares": {"Si": 0.01, "O": 0.37, "Hf": 0.02, "Ag": 0.6, "Mg": 0.0}, "lowest_empty_state_shares": {"Si": 0.03, "O": 0.36, "Hf": 0.01, "Ag": 0.59, "Mg": 0.0}, "threshold_shift_V": -0.808, "largest_force_left_eV_per_angstrom": 0.073, "dopants": {"Ag": {"effective_coordination_number": 3.18, "oxygen_bond_angstrom": 2.346, "share_of_its_oxygens_on_Si": 0.72, "share_of_its_oxygens_on_Hf": 0.5}, "Mg": {"effective_coordination_number": 3.88, "oxygen_bond_angstrom": 1.986, "share_of_its_oxygens_on_Si": 0.5, "share_of_its_oxygens_on_Hf": 0.5}}, "Si_O_Si_bridges": 42, "oxygens_on_one_Si": 12, "O_O_bonds": 0}, "structure_from_the_learned_potentials": {"cell_angstrom": [10.5, 10.5, 28.0], "elements": "Si O Si Si Si O O O O Si O O Si O O O O O Si O O Si O O Si Si O Si O Si O O O O Si O O Si O Si O O O Si Si O Si Si Si O Si O O O Si O O O O O O O O Si O O O O O Si O O O Hf Hf Hf Hf Hf Hf O Hf O Hf O O O O O Hf Hf O O O O Hf O O O Hf O O O O O Hf O O O O Hf Hf Hf Hf O O O O O O O O Hf O Hf O O O Hf O O O O Hf O O O O Hf O Hf O O Hf O O Ag O Ag Ag O Mg Ag Mg Ag Ag O O", "tags": "1111011000111011111000110010011000100100011110010011110001100100001101111212212111112121222112222111121212112122121122111121122111221122222212221111111111111", "positions_angstrom": [[3.065, 9.297, 11.691], [9.477, 10.276, 12.043], [5.918, 8.962, 10.983], [2.394, 7.469, 9.399], [8.864, 7.868, 6.244], [10.076, 2.219, 11.733], [1.937, 6.348, 10.52], [5.533, 2.681, 6.582], [7.373, 4.471, 5.942], [2.384, 2.802, 8.797], [3.177, 0.354, 12.1], [9.227, 4.094, 10.196], [4.939, 3.905, 11.15], [10.433, 10.126, 8.472], [5.446, 10.444, 10.426], [8.741, 1.126, 9.748], [9.08, 7.931, 10.216], [3.186, 1.566, 9.507], [7.888, 7.52, 9.288], [9.747, 3.645, 5.293], [7.304, 3.575, 8.386], [9.928, 2.061, 5.673], [4.518, 8.503, 11.779], [2.131, 8.664, 12.838], [4.35, 5.27, 8.702], [6.373, 3.944, 7.092], [2.575, 8.894, 10.19], [0.784, 9.171, 7.46], [3.167, 4.187, 8.582], [2.15, 5.298, 11.752], [0.726, 4.496, 11.877], [6.188, 0.344, 5.563], [8.029, 0.079, 7.408], [1.421, 7.861, 8.146], [0.047, 3.451, 10.83], [2.064, 2.247, 7.334], [4.922, 0.519, 7.915], [6.986, 1.654, 13.722], [10.311, 8.581, 6.323], [8.949, 4.845, 6.074], [3.718, 6.763, 8.781], [2.262, 6.124, 13.159], [3.345, 8.566, 17.306], [8.444, 4.613, 8.904], [4.761, 1.121, 9.523], [1.906, 10.106, 6.777], [2.13, 1.106, 6.201], [8.911, 1.11, 11.388], [5.07, 1.144, 6.415], [5.334, 5.141, 7.433], [5.959, 10.093, 15.529], [7.006, 8.535, 12.129], [5.275, 2.501, 10.352], [7.647, 5.909, 9.383], [7.746, 10.481, 5.802], [3.649, 1.097, 5.617], [9.071, 6.394, 5.569], [5.178, 5.08, 10.061], [5.848, 4.342, 12.421], [9.815, 1.931, 7.302], [0.899, 1.515, 5.202], [7.002, 0.132, 14.41], [9.45, 4.824, 7.631], [9.256, 0.728, 8.241], [8.181, 7.773, 7.729], [7.981, 8.925, 5.363], [3.325, 4.165, 11.579], [7.559, 1.549, 12.192], [8.751, 1.072, 5.085], [1.365, 7.474, 13.641], [6.404, 8.159, 9.658], [1.064, 3.074, 9.66], [1.894, 0.445, 14.912], [7.086, 9.007, 22.485], [3.489, 1.258, 13.869], [8.836, 6.423, 21.387], [5.334, 1.171, 21.384], [5.26, 2.276, 17.648], [5.334, 6.421, 21.388], [5.998, 8.497, 15.869], [6.996, 4.851, 18.808], [3.37, 1.416, 17.198], [8.83, 3.576, 16.213], [3.804, 6.147, 17.217], [1.833, 10.302, 22.855], [9.167, 4.619, 18.028], [0.089, 5.014, 20.907], [5.387, 1.992, 13.724], [0.086, 9.01, 22.486], [1.834, 6.421, 21.391], [0.082, 10.264, 20.902], [6.277, 0.475, 16.889], [8.423, 8.865, 17.912], [3.583, 10.259, 20.9], [0.085, 3.758, 22.488], [7.086, 2.284, 21.096], [1.833, 2.608, 22.912], [6.879, 6.258, 17.247], [10.119, 9.559, 18.862], [4.385, 10.356, 15.116], [8.512, 6.467, 19.343], [8.836, 7.859, 22.913], [5.706, 8.797, 18.952], [5.334, 10.3, 22.857], [6.969, 10.232, 18.775], [0.086, 7.54, 21.096], [4.103, 3.761, 16.877], [7.096, 3.264, 17.357], [8.833, 10.3, 22.861], [5.212, 7.54, 17.601], [8.836, 1.172, 21.386], [3.585, 9.007, 22.485], [2.558, 10.263, 16.63], [1.835, 7.861, 22.915], [5.546, 1.104, 19.265], [5.35, 6.165, 19.259], [7.087, 10.257, 20.901], [3.584, 7.534, 21.099], [0.97, 10.4, 17.832], [0.181, 7.706, 17.855], [2.048, 3.47, 18.596], [3.61, 4.788, 18.756], [0.084, 2.292, 21.093], [2.015, 3.188, 16.485], [5.315, 3.664, 19.149], [7.086, 7.534, 21.097], [8.832, 5.05, 22.858], [1.936, 6.925, 17.1], [8.838, 0.599, 19.236], [1.371, 5.102, 16.588], [5.335, 2.608, 22.91], [3.581, 5.007, 20.905], [8.906, 6.785, 17.458], [2.782, 2.974, 14.579], [7.082, 5.008, 20.902], [3.584, 2.285, 21.097], [5.333, 5.049, 22.86], [3.584, 3.756, 22.488], [8.836, 2.608, 22.914], [1.832, 1.173, 21.382], [7.877, 2.678, 14.623], [5.335, 7.859, 22.911], [7.085, 3.756, 22.486], [1.835, 5.051, 22.867], [1.952, 6.132, 19.17], [6.873, 6.058, 14.861], [10.327, 7.436, 13.191], [0.248, 0.277, 13.664], [9.524, 5.291, 13.467], [8.954, 5.537, 15.64], [9.049, 8.433, 12.019], [4.579, 7.428, 14.07], [0.484, 4.64, 18.945], [6.486, 6.362, 12.19], [4.689, 4.376, 14.455], [0.059, 2.684, 16.29], [1.67, 7.691, 15.217]]}, "structure_after_r2SCAN": {"cell_angstrom": [10.5, 10.5, 28.0], "elements": "Si O Si Si Si O O O O Si O O Si O O O O O Si O O Si O O Si Si O Si O Si O O O O Si O O Si O Si O O O Si Si O Si Si Si O Si O O O Si O O O O O O O O Si O O O O O Si O O O Hf Hf Hf Hf Hf Hf O Hf O Hf O O O O O Hf Hf O O O O Hf O O O Hf O O O O O Hf O O O O Hf Hf Hf Hf O O O O O O O O Hf O Hf O O O Hf O O O O Hf O O O O Hf O Hf O O Hf O O Ag O Ag Ag O Mg Ag Mg Ag Ag O O", "tags": "1111011000111011111000110010011000100100011110010011110001100100001101111212212111112121222112222111121212112122121122111121122111221122222212221111111111111", "positions_angstrom": [[3.094, 9.223, 11.609], [9.568, 10.22, 11.955], [5.917, 8.898, 10.915], [2.384, 7.448, 9.374], [8.864, 7.868, 6.244], [10.029, 2.206, 11.735], [1.916, 6.332, 10.492], [5.533, 2.681, 6.582], [7.373, 4.471, 5.942], [2.384, 2.802, 8.797], [3.252, 0.278, 11.977], [9.23, 4.097, 10.198], [4.932, 3.862, 11.126], [10.433, 10.126, 8.472], [5.435, 10.388, 10.392], [8.754, 1.146, 9.718], [9.094, 7.874, 10.22], [3.184, 1.565, 9.506], [7.904, 7.496, 9.275], [9.747, 3.645, 5.293], [7.304, 3.575, 8.386], [9.928, 2.061, 5.673], [4.521, 8.389, 11.68], [2.138, 8.621, 12.744], [4.35, 5.27, 8.702], [6.373, 3.944, 7.092], [2.578, 8.883, 10.121], [0.784, 9.171, 7.46], [3.167, 4.187, 8.582], [2.156, 5.268, 11.703], [0.745, 4.455, 11.84], [6.188, 0.344, 5.563], [8.029, 0.079, 7.408], [1.421, 7.861, 8.146], [0.034, 3.409, 10.814], [2.064, 2.247, 7.334], [4.922, 0.519, 7.915], [7.077, 1.272, 13.613], [10.311, 8.581, 6.323], [8.949, 4.845, 6.074], [3.718, 6.763, 8.781], [2.299, 6.095, 13.108], [3.561, 8.057, 17.14], [8.448, 4.602, 8.899], [4.75, 1.089, 9.516], [1.906, 10.106, 6.777], [2.13, 1.106, 6.201], [8.939, 1.04, 11.337], [5.07, 1.144, 6.415], [5.334, 5.141, 7.433], [6.08, 9.575, 15.223], [7.013, 8.435, 12.039], [5.281, 2.464, 10.339], [7.641, 5.89, 9.387], [7.746, 10.481, 5.802], [3.649, 1.097, 5.617], [9.071, 6.394, 5.569], [5.194, 5.055, 10.056], [5.834, 4.238, 12.417], [9.815, 1.931, 7.302], [0.899, 1.515, 5.202], [7.119, -0.307, 14.137], [9.45, 4.824, 7.631], [9.256, 0.728, 8.241], [8.181, 7.773, 7.729], [7.981, 8.925, 5.363], [3.327, 4.15, 11.516], [7.504, 1.322, 12.04], [8.751, 1.072, 5.085], [1.416, 7.452, 13.598], [6.411, 8.135, 9.579], [1.046, 3.038, 9.643], [2.01, 0.197, 14.787], [7.278, 8.453, 22.183], [3.615, 0.962, 13.794], [9.028, 5.869, 21.084], [5.525, 0.618, 21.081], [5.453, 1.746, 17.344], [5.526, 5.867, 21.085], [6.171, 7.97, 15.547], [7.186, 4.324, 18.51], [3.603, 0.877, 16.811], [9.017, 3.139, 15.97], [3.992, 5.631, 16.89], [2.024, 9.748, 22.552], [9.327, 4.088, 17.79], [0.281, 4.461, 20.605], [5.523, 1.69, 13.837], [0.277, 8.456, 22.184], [2.026, 5.868, 21.088], [0.273, 9.71, 20.6], [6.411, -0.076, 16.59], [8.628, 8.385, 17.559], [3.774, 9.705, 20.597], [0.277, 3.204, 22.186], [7.277, 1.731, 20.794], [2.024, 2.054, 22.609], [7.056, 5.748, 16.946], [10.329, 9.055, 18.576], [4.504, 9.773, 14.782], [8.672, 5.968, 19.045], [9.028, 7.305, 22.611], [5.98, 8.244, 18.677], [5.526, 9.746, 22.554], [7.169, 9.723, 18.476], [0.277, 6.986, 20.794], [4.268, 3.253, 16.603], [7.268, 2.758, 17.055], [9.024, 9.747, 22.558], [5.396, 7.023, 17.341], [9.028, 0.618, 21.083], [3.777, 8.454, 22.182], [2.721, 9.697, 16.35], [2.026, 7.308, 22.612], [5.743, 0.577, 18.955], [5.516, 5.63, 18.951], [7.278, 9.704, 20.598], [3.776, 6.98, 20.796], [1.199, 9.927, 17.609], [0.368, 7.2, 17.655], [2.215, 2.956, 18.289], [3.814, 4.251, 18.453], [0.276, 1.738, 20.791], [2.137, 2.685, 16.212], [5.499, 3.128, 18.849], [7.277, 6.98, 20.794], [9.023, 4.496, 22.555], [2.128, 6.432, 16.899], [9.031, 0.083, 18.939], [1.54, 4.651, 16.286], [5.526, 2.054, 22.608], [3.772, 4.453, 20.602], [9.07, 6.35, 17.192], [2.877, 2.696, 14.308], [7.274, 4.454, 20.6], [3.775, 1.731, 20.794], [5.524, 4.495, 22.558], [3.775, 3.202, 22.185], [9.028, 2.055, 22.611], [2.023, 0.62, 21.08], [8.099, 2.206, 14.433], [5.527, 7.305, 22.608], [7.276, 3.202, 22.183], [2.026, 4.497, 22.564], [2.152, 5.608, 18.866], [7.049, 5.758, 14.597], [10.36, 7.416, 13.226], [0.244, 0.253, 13.659], [9.545, 5.243, 13.258], [9.141, 5.109, 15.409], [9.072, 8.394, 12.024], [4.612, 7.146, 13.854], [0.647, 4.102, 18.668], [6.591, 6.246, 11.982], [4.809, 4.112, 14.491], [0.205, 2.188, 16.026], [1.818, 7.657, 15.162]]}, "run_times": ["melt and quench of 2 cells with the learned potential PET-MAD, 64 runs (157 atoms): 2,581 to 6,597 s each on 4 vCPUs (AMD EPYC, Intel Xeon).", "r²SCAN relaxation, 125 runs (157 atoms): 120 to 1,118 s each on 16 vCPUs (AMD EPYC, Intel Xeon).", "HSE06 single point, 4 runs (157 atoms): 373 to 488 s each on 16 vCPUs (AMD EPYC)."]}